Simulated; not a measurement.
{"material": "amorphous Ti₀.₇Ta₀.₃O₂.₁₅ on 4H-SiC", "family": "amorphous insulators on GaN and silicon carbide", "design": {"channel": "4H-SiC", "host": "Ti", "guest": "Ta", "share": 0.3, "nitrogen": 0}, "what": "one periodic stack of amorphous Ti₀.₇Ta₀.₃O₂.₁₅ and 4H-SiC(0001), with two interfaces", "formula": "Ta10Ti23C120H24O83Si120", "method": "Quenched from the melt with the learned potential PET-MAD, and partly relaxed in r²SCAN with the channel's inner planes held. The barriers use this stack's line-up, HSE06 edges for the channel, and dielectric-dependent PBE0 edges for the vibrating glass. The channel is two mirrored halves, whose backs are capped with hydrogen and face each other across a gap.", "check_against_measurements": {"summary": "Barriers for holes were compared with 18 photoemission values from three groups, mostly of simple oxides on GaN. A change of insulator within one group's values was 0.63 eV off, against 1.03 eV for predicting no change, but among the metal oxides alone it was hardly better than predicting no change. Barriers for electrons failed the same check (1.6 eV off, no better than no change), and oxynitrides, the interface's own dipole and the other properties are unchecked.", "properties": {"barrier for holes": {"bar": "missed, with an error in a change of 0.63 eV, where 0.5 was allowed and predicting no change gives 1.03", "least_change_taken_as_resolved": "0.65 eV"}}, "failed": {"barrier for electrons": "an error in a change of 1.63 eV, against a bar of 0.50 and 1.60 for predicting no change"}}, "known_limit": "Against 12 measured cases on GaN and SiC, ten of this method's conduction edges were within about 0.8 eV, as often high as low. MgO's was about 3 eV too low, and that of an oxide of Al and Ti 1.5 eV too high. So a change in the barrier for electrons between insulators was no better than predicting none.", "caveats": ["By our own rule, a cell is partly crystallised if its cations' strongest Bragg peak is over half a perfect crystal's. Glassy ones have 0.15 to 0.4 of it, and some lie between.", "The hybrid's gaps of these glasses can miss those of real films by about 2 eV either way. Silica's is 9.9 eV against a measured 8.9 (Afanas'ev and Stesmans, 2000), and MgO's barriers on GaN are 2.3 eV for holes and 0.1 for electrons, against a measured 1.2 and 2.8 (Supardan and colleagues, 2019)."], "quench_ps": 13.8, "partly_crystallised": false, "strongest_bragg_peak_of_the_cations": 0.189, "barriers_ev": {"electrons": -0.41, "holes": 2.149}, "r2scan_gap_at_one_k_point_ev": 1.632, "largest_force_left_ev_angstrom": 0.06, "structure_from_learned_potential": {"lattice_angstrom": [[9.228, 5.328, 0.0], [-9.228, 5.328, 0.0], [0.0, 0.0, 44.946]], "sites_fractional": [["Si", 0.9987, 0.5075, 0.6116], ["Si", 0.1659, 0.8347, 0.6086], ["Si", 0.999, 0.0018, 0.6082], ["Si", 0.1635, 0.3311, 0.6083], ["Si", 0.3269, 0.6607, 0.61], ["Si", 0.3295, 0.1629, 0.6088], ["Si", 0.4877, 0.4968, 0.6129], ["Si", 0.6637, 0.8331, 0.6103], ["Si", 0.4963, 0.9997, 0.609], ["Si", 0.6601, 0.3301, 0.6105], ["Si", 0.8305, 0.6717, 0.6111], ["Si", 0.826, 0.1663, 0.6106], ["C", 0.1644, 0.6671, 0.5955], ["C", 0.3313, 0.9988, 0.5945], ["C", 0.1647, 0.1662, 0.5946], ["C", 0.3285, 0.4977, 0.5949], ["C", 0.4955, 0.8305, 0.5968], ["C", 0.4956, 0.3343, 0.597], ["C", 0.6593, 0.6633, 0.5972], ["C", 0.8301, 0.0013, 0.5958], ["C", 0.663, 0.1662, 0.5949], ["C", 0.8293, 0.5013, 0.5976], ["C", 0.9984, 0.8342, 0.5952], ["C", 0.9953, 0.3352, 0.5975], ["Si", 0.1662, 0.6664, 0.5538], ["Si", 0.3331, 0.9998, 0.5532], ["Si", 0.1665, 0.1666, 0.5532], ["Si", 0.3332, 0.4998, 0.5536], ["Si", 0.4992, 0.8326, 0.5542], ["Si", 0.4995, 0.3342, 0.5545], ["Si", 0.6648, 0.6654, 0.5547], ["Si", 0.8324, 0.0003, 0.5539], ["Si", 0.6662, 0.1667, 0.5536], ["Si", 0.8327, 0.5003, 0.5547], ["Si", 0.9996, 0.8332, 0.5536], ["Si", 0.9988, 0.334, 0.5545], ["C", 0.1667, 0.5, 0.5398], ["C", 0.3333, 0.8333, 0.5398], ["C", 0.1667, 1.0, 0.5398], ["C", 0.3333, 0.3333, 0.5398], ["C", 0.5, 0.6667, 0.5398], ["C", 0.5, 0.1667, 0.5398], ["C", 0.6667, 0.5, 0.5398], ["C", 0.8333, 0.8333, 0.5398], ["C", 0.6667, 1.0, 0.5398], ["C", 0.8333, 0.3333, 0.5398], ["C", 0.0, 0.6667, 0.5398], ["C", 0.0, 0.1667, 0.5398], ["Si", 0.1667, 0.5, 0.4977], ["Si", 0.3333, 0.8333, 0.4977], ["Si", 0.1667, 1.0, 0.4977], ["Si", 0.3333, 0.3333, 0.4977], ["Si", 0.5, 0.6667, 0.4977], ["Si", 0.5, 0.1667, 0.4977], ["Si", 0.6667, 0.5, 0.4977], ["Si", 0.8333, 0.8333, 0.4977], ["Si", 0.6667, 1.0, 0.4977], ["Si", 0.8333, 0.3333, 0.4977], ["Si", 0.0, 0.6667, 0.4977], ["Si", 0.0, 0.1667, 0.4977], ["C", 0.1667, 0.6667, 0.4836], ["C", 0.3333, 0.0, 0.4836], ["C", 0.1667, 0.1667, 0.4836], ["C", 0.3333, 0.5, 0.4836], ["C", 0.5, 0.8333, 0.4836], ["C", 0.5, 0.3333, 0.4836], ["C", 0.6667, 0.6667, 0.4836], ["C", 0.8333, 0.0, 0.4836], ["C", 0.6667, 0.1667, 0.4836], ["C", 0.8333, 0.5, 0.4836], ["C", 0.0, 0.8333, 0.4836], ["C", 0.0, 0.3333, 0.4836], ["Si", 0.1667, 0.6667, 0.4416], ["Si", 0.3333, 0.0, 0.4416], ["Si", 0.1667, 0.1667, 0.4416], ["Si", 0.3333, 0.5, 0.4416], ["Si", 0.5, 0.8333, 0.4416], ["Si", 0.5, 0.3333, 0.4416], ["Si", 0.6667, 0.6667, 0.4416], ["Si", 0.8333, 0.0, 0.4416], ["Si", 0.6667, 0.1667, 0.4416], ["Si", 0.8333, 0.5, 0.4416], ["Si", 0.0, 0.8333, 0.4416], ["Si", 0.0, 0.3333, 0.4416], ["C", 1.0, 0.5, 0.4278], ["C", 0.1667, 0.8333, 0.4278], ["C", 0.0, 0.0, 0.4278], ["C", 0.1667, 0.3333, 0.4278], ["C", 0.3333, 0.6667, 0.4278], ["C", 0.3333, 0.1667, 0.4278], ["C", 0.5, 0.5, 0.4278], ["C", 0.6667, 0.8333, 0.4278], ["C", 0.5, 1.0, 0.4278], ["C", 0.6667, 0.3333, 0.4278], ["C", 0.8333, 0.6667, 0.4278], ["C", 0.8333, 0.1667, 0.4278], ["Si", 1.0, 0.5, 0.3856], ["Si", 0.1667, 0.8333, 0.3856], ["Si", 0.0, 0.0, 0.3856], ["Si", 0.1667, 0.3333, 0.3856], ["Si", 0.3333, 0.6667, 0.3856], ["Si", 0.3333, 0.1667, 0.3856], ["Si", 0.5, 0.5, 0.3856], ["Si", 0.6667, 0.8333, 0.3856], ["Si", 0.5, 1.0, 0.3856], ["Si", 0.6667, 0.3333, 0.3856], ["Si", 0.8333, 0.6667, 0.3856], ["Si", 0.8333, 0.1667, 0.3856], ["C", 0.1667, 0.6667, 0.3716], ["C", 0.3333, 0.0, 0.3716], ["C", 0.1667, 0.1667, 0.3716], ["C", 0.3333, 0.5, 0.3716], ["C", 0.5, 0.8333, 0.3716], ["C", 0.5, 0.3333, 0.3716], ["C", 0.6667, 0.6667, 0.3716], ["C", 0.8333, 0.0, 0.3716], ["C", 0.6667, 0.1667, 0.3716], ["C", 0.8333, 0.5, 0.3716], ["C", 0.0, 0.8333, 0.3716], ["C", 0.0, 0.3333, 0.3716], ["H", 0.1667, 0.6667, 0.3478], ["H", 0.3333, 0.0, 0.3478], ["H", 0.1667, 0.1667, 0.3478], ["H", 0.3333, 0.5, 0.3478], ["H", 0.5, 0.8333, 0.3478], ["H", 0.5, 0.3333, 0.3478], ["H", 0.6667, 0.6667, 0.3478], ["H", 0.8333, 0.0, 0.3478], ["H", 0.6667, 0.1667, 0.3478], ["H", 0.8333, 0.5, 0.3478], ["H", 0.0, 0.8333, 0.3478], ["H", 0.0, 0.3333, 0.3478], ["Si", 0.9962, 0.5058, 0.9986], ["Si", 0.1637, 0.834, 0.9999], ["Si", 0.0011, 0.0029, 0.0014], ["Si", 0.1678, 0.3373, 0.0012], ["Si", 0.328, 0.6666, 0.0015], ["Si", 0.3307, 0.1677, 0.0007], ["Si", 0.4973, 0.5045, 0.9987], ["Si", 0.6742, 0.8334, 0.0008], ["Si", 0.4987, 0.9979, 0.9995], ["Si", 0.6628, 0.3325, 0.9984], ["Si", 0.8309, 0.6663, 0.0014], ["Si", 0.8261, 0.1607, 0.9984], ["C", 0.1631, 0.6682, 0.0145], ["C", 0.3326, 0.0001, 0.013], ["C", 0.1663, 0.1698, 0.0153], ["C", 0.3323, 0.5019, 0.0147], ["C", 0.502, 0.8326, 0.0134], ["C", 0.4985, 0.3365, 0.0126], ["C", 0.6646, 0.6651, 0.0144], ["C", 0.8345, 0.0019, 0.0148], ["C", 0.6636, 0.1666, 0.0132], ["C", 0.8288, 0.4979, 0.0139], ["C", 0.9988, 0.8346, 0.0146], ["C", 0.9959, 0.3342, 0.0112], ["Si", 0.1656, 0.6668, 0.0561], ["Si", 0.3333, 0.9999, 0.0557], ["Si", 0.1666, 0.1673, 0.0566], ["Si", 0.3335, 0.5001, 0.0563], ["Si", 0.5007, 0.8334, 0.0558], ["Si", 0.5001, 0.3344, 0.0554], ["Si", 0.666, 0.6661, 0.0562], ["Si", 0.8335, 0.0006, 0.0563], ["Si", 0.6662, 0.1668, 0.0555], ["Si", 0.8324, 0.4991, 0.0558], ["Si", 1.0, 0.8335, 0.0563], ["Si", 0.9988, 0.3334, 0.0551], ["C", 0.1667, 0.5, 0.0699], ["C", 0.3333, 0.8333, 0.0699], ["C", 0.1667, 1.0, 0.0699], ["C", 0.3333, 0.3333, 0.0699], ["C", 0.5, 0.6667, 0.0699], ["C", 0.5, 0.1667, 0.0699], ["C", 0.6667, 0.5, 0.0699], ["C", 0.8333, 0.8333, 0.0699], ["C", 0.6667, 1.0, 0.0699], ["C", 0.8333, 0.3333, 0.0699], ["C", 0.0, 0.6667, 0.0699], ["C", 0.0, 0.1667, 0.0699], ["Si", 0.1667, 0.5, 0.112], ["Si", 0.3333, 0.8333, 0.112], ["Si", 0.1667, 1.0, 0.112], ["Si", 0.3333, 0.3333, 0.112], ["Si", 0.5, 0.6667, 0.112], ["Si", 0.5, 0.1667, 0.112], ["Si", 0.6667, 0.5, 0.112], ["Si", 0.8333, 0.8333, 0.112], ["Si", 0.6667, 1.0, 0.112], ["Si", 0.8333, 0.3333, 0.112], ["Si", 0.0, 0.6667, 0.112], ["Si", 0.0, 0.1667, 0.112], ["C", 0.1667, 0.6667, 0.1261], ["C", 0.3333, 0.0, 0.1261], ["C", 0.1667, 0.1667, 0.1261], ["C", 0.3333, 0.5, 0.1261], ["C", 0.5, 0.8333, 0.1261], ["C", 0.5, 0.3333, 0.1261], ["C", 0.6667, 0.6667, 0.1261], ["C", 0.8333, 0.0, 0.1261], ["C", 0.6667, 0.1667, 0.1261], ["C", 0.8333, 0.5, 0.1261], ["C", 0.0, 0.8333, 0.1261], ["C", 0.0, 0.3333, 0.1261], ["Si", 0.1667, 0.6667, 0.1681], ["Si", 0.3333, 0.0, 0.1681], ["Si", 0.1667, 0.1667, 0.1681], ["Si", 0.3333, 0.5, 0.1681], ["Si", 0.5, 0.8333, 0.1681], ["Si", 0.5, 0.3333, 0.1681], ["Si", 0.6667, 0.6667, 0.1681], ["Si", 0.8333, 0.0, 0.1681], ["Si", 0.6667, 0.1667, 0.1681], ["Si", 0.8333, 0.5, 0.1681], ["Si", 0.0, 0.8333, 0.1681], ["Si", 0.0, 0.3333, 0.1681], ["C", 1.0, 0.5, 0.1819], ["C", 0.1667, 0.8333, 0.1819], ["C", 0.0, 0.0, 0.1819], ["C", 0.1667, 0.3333, 0.1819], ["C", 0.3333, 0.6667, 0.1819], ["C", 0.3333, 0.1667, 0.1819], ["C", 0.5, 0.5, 0.1819], ["C", 0.6667, 0.8333, 0.1819], ["C", 0.5, 1.0, 0.1819], ["C", 0.6667, 0.3333, 0.1819], ["C", 0.8333, 0.6667, 0.1819], ["C", 0.8333, 0.1667, 0.1819], ["Si", 1.0, 0.5, 0.2241], ["Si", 0.1667, 0.8333, 0.2241], ["Si", 0.0, 0.0, 0.2241], ["Si", 0.1667, 0.3333, 0.2241], ["Si", 0.3333, 0.6667, 0.2241], ["Si", 0.3333, 0.1667, 0.2241], ["Si", 0.5, 0.5, 0.2241], ["Si", 0.6667, 0.8333, 0.2241], ["Si", 0.5, 1.0, 0.2241], ["Si", 0.6667, 0.3333, 0.2241], ["Si", 0.8333, 0.6667, 0.2241], ["Si", 0.8333, 0.1667, 0.2241], ["C", 0.1667, 0.6667, 0.2381], ["C", 0.3333, 0.0, 0.2381], ["C", 0.1667, 0.1667, 0.2381], ["C", 0.3333, 0.5, 0.2381], ["C", 0.5, 0.8333, 0.2381], ["C", 0.5, 0.3333, 0.2381], ["C", 0.6667, 0.6667, 0.2381], ["C", 0.8333, 0.0, 0.2381], ["C", 0.6667, 0.1667, 0.2381], ["C", 0.8333, 0.5, 0.2381], ["C", 0.0, 0.8333, 0.2381], ["C", 0.0, 0.3333, 0.2381], ["H", 0.1667, 0.6667, 0.2619], ["H", 0.3333, 0.0, 0.2619], ["H", 0.1667, 0.1667, 0.2619], ["H", 0.3333, 0.5, 0.2619], ["H", 0.5, 0.8333, 0.2619], ["H", 0.5, 0.3333, 0.2619], ["H", 0.6667, 0.6667, 0.2619], ["H", 0.8333, 0.0, 0.2619], ["H", 0.6667, 0.1667, 0.2619], ["H", 0.8333, 0.5, 0.2619], ["H", 0.0, 0.8333, 0.2619], ["H", 0.0, 0.3333, 0.2619], ["Ti", 0.6847, 0.3606, 0.9217], ["Ti", 0.2845, 0.6071, 0.7328], ["O", 0.705, 0.8418, 0.9643], ["Ti", 0.7559, 0.4441, 0.7233], ["O", 0.2646, 0.961, 0.7479], ["O", 0.962, 0.5428, 0.8073], ["O", 0.4826, 0.4225, 0.7881], ["O", 0.4091, 0.2614, 0.8426], ["O", 0.8964, 0.0217, 0.6927], ["O", 0.7625, 0.7396, 0.7031], ["O", 0.5459, 0.0937, 0.7598], ["O", 0.9374, 0.6033, 0.707], ["O", 0.1267, 0.0476, 0.8636], ["O", 0.1996, 0.5972, 0.6962], ["O", 0.2929, 0.4379, 0.843], ["O", 0.2813, 0.8583, 0.6963], ["Ta", 0.3613, 0.9028, 0.8391], ["O", 0.8063, 0.1645, 0.6474], ["O", 0.0186, 0.8236, 0.7936], ["O", 0.2863, 0.5156, 0.904], ["Ta", 0.0472, 0.9014, 0.8344], ["O", 0.0653, 0.3306, 0.8021], ["O", 0.8445, 0.8861, 0.8251], ["O", 0.078, 0.0847, 0.8067], ["Ti", 0.7509, 0.7261, 0.9268], ["O", 0.3877, 0.7745, 0.8634], ["O", 0.1485, 0.8265, 0.9633], ["O", 0.097, 0.5171, 0.8568], ["O", 0.0388, 0.6486, 0.9037], ["O", 0.8421, 0.7043, 0.6465], ["Ti", 0.6215, 0.3161, 0.8516], ["O", 0.6082, 0.0091, 0.7026], ["Ti", 0.4847, 0.7364, 0.7917], ["O", 0.9998, 0.0099, 0.6445], ["Ta", 0.1193, 0.5242, 0.7951], ["O", 0.9896, 0.5345, 0.9629], ["O", 0.5337, 0.6675, 0.8254], ["O", 0.7491, 0.3101, 0.6993], ["O", 0.0176, 0.0209, 0.965], ["O", 0.5514, 0.1073, 0.8383], ["Ta", 0.6486, 0.154, 0.6716], ["O", 0.5038, 0.983, 0.9629], ["O", 0.6082, 0.5013, 0.8534], ["O", 0.5519, 0.2588, 0.8917], ["O", 0.9754, 0.9246, 0.7507], ["O", 0.502, 0.913, 0.8053], ["O", 0.3117, 0.1665, 0.9647], ["Ta", 0.1667, 0.014, 0.7733], ["O", 0.6547, 0.7922, 0.773], ["O", 0.8148, 0.6367, 0.7543], ["O", 0.0125, 0.5439, 0.6478], ["O", 0.4092, 0.7919, 0.7435], ["O", 0.8417, 0.3345, 0.9125], ["O", 0.6528, 0.3242, 0.9618], ["Ti", 0.6383, 0.9577, 0.9432], ["O", 0.1862, 0.3419, 0.9639], ["O", 0.1645, 0.3227, 0.6447], ["Ti", 0.6233, 0.1205, 0.7974], ["Ti", 0.2908, 0.4826, 0.6715], ["Ti", 0.9886, 0.606, 0.8658], ["O", 0.3069, 0.6523, 0.9655], ["O", 0.3171, 0.1403, 0.6443], ["Ti", 0.3903, 0.5943, 0.9382], ["O", 0.502, 0.0094, 0.6451], ["O", 0.9015, 0.7276, 0.8566], ["O", 0.1156, 0.5557, 0.7549], ["O", 0.308, 0.6324, 0.646], ["O", 0.4531, 0.1231, 0.6959], ["O", 0.1423, 0.786, 0.8455], ["O", 0.1987, 0.1283, 0.6956], ["O", 0.2822, 0.6854, 0.8105], ["O", 0.7897, 0.1155, 0.7965], ["Ti", 0.2807, 0.5726, 0.8664], ["O", 0.7256, 0.5423, 0.9172], ["Ti", 0.715, 0.7107, 0.8498], ["O", 0.6992, 0.0317, 0.9049], ["O", 0.6664, 0.322, 0.8078], ["Ti", 0.8191, 0.7825, 0.7822], ["Ta", 0.4458, 0.979, 0.7255], ["O", 0.1755, 0.8375, 0.6451], ["Ti", 0.9208, 0.7754, 0.7215], ["O", 0.5277, 0.7659, 0.926], ["Ta", 0.0996, 0.6906, 0.6785], ["Ti", 0.9502, 0.1495, 0.8171], ["Ti", 0.3188, 0.1482, 0.8757], ["Ta", 0.873, 0.1928, 0.8958], ["O", 0.3434, 0.9948, 0.8743], ["O", 0.2631, 0.9953, 0.8106], ["O", 0.9327, 0.8202, 0.9209], ["Ti", 0.7912, 0.4928, 0.7886], ["O", 0.6796, 0.8421, 0.6466], ["O", 0.3811, 0.5137, 0.7152], ["O", 0.8318, 0.6701, 0.9653], ["O", 0.7002, 0.7542, 0.8868], ["O", 0.911, 0.1863, 0.8554], ["O", 0.1323, 0.3378, 0.6961], ["Ta", 0.1626, 0.1789, 0.9424], ["Ti", 0.8298, 0.856, 0.6686], ["O", 0.0503, 0.8526, 0.69], ["O", 0.7952, 0.1235, 0.9628], ["Ti", 0.0651, 0.1659, 0.6786], ["O", 0.5614, 0.4027, 0.7307], ["O", 0.8082, 0.4313, 0.8611], ["Ti", 0.2646, 0.0246, 0.6773], ["O", 0.7467, 0.6249, 0.8068], ["O", 0.4493, 0.4885, 0.649], ["O", 0.2835, 0.2204, 0.9096], ["O", 0.4916, 0.5259, 0.9622], ["O", 0.0134, 0.1763, 0.9157], ["Ta", 0.4061, 0.4024, 0.7495], ["O", 0.6495, 0.3066, 0.6462], ["Ti", 0.4516, 0.4466, 0.8276], ["O", 0.3458, 0.5449, 0.7701], ["O", 0.7998, 0.3878, 0.7568], ["O", 0.2565, 0.2143, 0.7563], ["Ti", 0.9988, 0.6906, 0.9412]]}, "structure_after_r2scan": {"lattice_angstrom": [[9.228, 5.328, 0.0], [-9.228, 5.328, 0.0], [0.0, 0.0, 44.946]], "sites_fractional": [["Si", 0.0007, 0.5062, 0.611], ["Si", 0.1717, 0.8344, 0.6077], ["Si", 0.0017, 0.0008, 0.6075], ["Si", 0.1656, 0.331, 0.6085], ["Si", 0.3266, 0.6611, 0.6106], ["Si", 0.331, 0.1626, 0.6088], ["Si", 0.4918, 0.4983, 0.6122], ["Si", 0.6662, 0.8335, 0.6103], ["Si", 0.499, 0.0016, 0.6092], ["Si", 0.6644, 0.331, 0.6108], ["Si", 0.8334, 0.672, 0.6105], ["Si", 0.8297, 0.1654, 0.6093], ["C", 0.1657, 0.6655, 0.5949], ["C", 0.3347, 0.0006, 0.5942], ["C", 0.1668, 0.1667, 0.5946], ["C", 0.3305, 0.499, 0.5955], ["C", 0.4969, 0.8311, 0.5976], ["C", 0.4983, 0.3342, 0.5975], ["C", 0.6622, 0.6644, 0.597], ["C", 0.8325, 0.0, 0.5954], ["C", 0.6657, 0.1668, 0.5949], ["C", 0.8314, 0.5015, 0.5976], ["C", 0.0024, 0.8337, 0.5952], ["C", 0.9982, 0.3351, 0.5973], ["Si", 0.1665, 0.666, 0.5535], ["Si", 0.3338, 0.0002, 0.5531], ["Si", 0.1669, 0.1667, 0.5532], ["Si", 0.3332, 0.5001, 0.5538], ["Si", 0.4992, 0.8325, 0.5544], ["Si", 0.4999, 0.334, 0.5545], ["Si", 0.6652, 0.6656, 0.5545], ["Si", 0.8327, 0.9999, 0.5536], ["Si", 0.6663, 0.1667, 0.5535], ["Si", 0.8329, 0.5003, 0.5546], ["Si", 0.0005, 0.8331, 0.5535], ["Si", 0.9995, 0.334, 0.5542], ["C", 0.1667, 0.5, 0.5398], ["C", 0.3333, 0.8333, 0.5398], ["C", 0.1667, 1.0, 0.5398], ["C", 0.3333, 0.3333, 0.5398], ["C", 0.5, 0.6667, 0.5398], ["C", 0.5, 0.1667, 0.5398], ["C", 0.6667, 0.5, 0.5398], ["C", 0.8333, 0.8333, 0.5398], ["C", 0.6667, 1.0, 0.5398], ["C", 0.8333, 0.3333, 0.5398], ["C", 0.0, 0.6667, 0.5398], ["C", 0.0, 0.1667, 0.5398], ["Si", 0.1667, 0.5, 0.4977], ["Si", 0.3333, 0.8333, 0.4977], ["Si", 0.1667, 1.0, 0.4977], ["Si", 0.3333, 0.3333, 0.4977], ["Si", 0.5, 0.6667, 0.4977], ["Si", 0.5, 0.1667, 0.4977], ["Si", 0.6667, 0.5, 0.4977], ["Si", 0.8333, 0.8333, 0.4977], ["Si", 0.6667, 1.0, 0.4977], ["Si", 0.8333, 0.3333, 0.4977], ["Si", 0.0, 0.6667, 0.4977], ["Si", 0.0, 0.1667, 0.4977], ["C", 0.1667, 0.6667, 0.4836], ["C", 0.3333, 0.0, 0.4836], ["C", 0.1667, 0.1667, 0.4836], ["C", 0.3333, 0.5, 0.4836], ["C", 0.5, 0.8333, 0.4836], ["C", 0.5, 0.3333, 0.4836], ["C", 0.6667, 0.6667, 0.4836], ["C", 0.8333, 0.0, 0.4836], ["C", 0.6667, 0.1667, 0.4836], ["C", 0.8333, 0.5, 0.4836], ["C", 0.0, 0.8333, 0.4836], ["C", 0.0, 0.3333, 0.4836], ["Si", 0.1667, 0.6667, 0.4416], ["Si", 0.3333, 0.0, 0.4416], ["Si", 0.1667, 0.1667, 0.4416], ["Si", 0.3333, 0.5, 0.4416], ["Si", 0.5, 0.8333, 0.4416], ["Si", 0.5, 0.3333, 0.4416], ["Si", 0.6667, 0.6667, 0.4416], ["Si", 0.8333, 0.0, 0.4416], ["Si", 0.6667, 0.1667, 0.4416], ["Si", 0.8333, 0.5, 0.4416], ["Si", 0.0, 0.8333, 0.4416], ["Si", 0.0, 0.3333, 0.4416], ["C", 1.0, 0.5, 0.4278], ["C", 0.1667, 0.8333, 0.4278], ["C", 0.0, 0.0, 0.4278], ["C", 0.1667, 0.3333, 0.4278], ["C", 0.3333, 0.6667, 0.4278], ["C", 0.3333, 0.1667, 0.4278], ["C", 0.5, 0.5, 0.4278], ["C", 0.6667, 0.8333, 0.4278], ["C", 0.5, 1.0, 0.4278], ["C", 0.6667, 0.3333, 0.4278], ["C", 0.8333, 0.6667, 0.4278], ["C", 0.8333, 0.1667, 0.4278], ["Si", 1.0, 0.5, 0.3856], ["Si", 0.1667, 0.8333, 0.3856], ["Si", 0.0, 0.0, 0.3856], ["Si", 0.1667, 0.3333, 0.3856], ["Si", 0.3333, 0.6667, 0.3856], ["Si", 0.3333, 0.1667, 0.3856], ["Si", 0.5, 0.5, 0.3856], ["Si", 0.6667, 0.8333, 0.3856], ["Si", 0.5, 1.0, 0.3856], ["Si", 0.6667, 0.3333, 0.3856], ["Si", 0.8333, 0.6667, 0.3856], ["Si", 0.8333, 0.1667, 0.3856], ["C", 0.1667, 0.6667, 0.3716], ["C", 0.3333, 0.0, 0.3716], ["C", 0.1667, 0.1667, 0.3716], ["C", 0.3333, 0.5, 0.3716], ["C", 0.5, 0.8333, 0.3716], ["C", 0.5, 0.3333, 0.3716], ["C", 0.6667, 0.6667, 0.3716], ["C", 0.8333, 0.0, 0.3716], ["C", 0.6667, 0.1667, 0.3716], ["C", 0.8333, 0.5, 0.3716], ["C", 0.0, 0.8333, 0.3716], ["C", 0.0, 0.3333, 0.3716], ["H", 0.1667, 0.6667, 0.3478], ["H", 0.3333, 0.0, 0.3478], ["H", 0.1667, 0.1667, 0.3478], ["H", 0.3333, 0.5, 0.3478], ["H", 0.5, 0.8333, 0.3478], ["H", 0.5, 0.3333, 0.3478], ["H", 0.6667, 0.6667, 0.3478], ["H", 0.8333, 0.0, 0.3478], ["H", 0.6667, 0.1667, 0.3478], ["H", 0.8333, 0.5, 0.3478], ["H", 0.0, 0.8333, 0.3478], ["H", 0.0, 0.3333, 0.3478], ["Si", 0.9984, 0.504, 0.9986], ["Si", 0.1656, 0.8324, 0.9999], ["Si", 0.0037, 0.002, 0.0013], ["Si", 0.1703, 0.335, 0.0007], ["Si", 0.3317, 0.6658, 0.0011], ["Si", 0.3339, 0.1662, 0.0011], ["Si", 0.5004, 0.5029, 0.999], ["Si", 0.6758, 0.8331, 0.0015], ["Si", 0.5015, 0.9962, 0.9993], ["Si", 0.6658, 0.3317, 0.9987], ["Si", 0.8338, 0.6665, 0.001], ["Si", 0.829, 0.1597, 0.9985], ["C", 0.1659, 0.6668, 0.0141], ["C", 0.3349, 0.9982, 0.013], ["C", 0.1687, 0.1686, 0.0153], ["C", 0.3342, 0.5005, 0.0144], ["C", 0.5034, 0.8315, 0.0137], ["C", 0.5012, 0.3352, 0.0128], ["C", 0.6673, 0.6644, 0.0144], ["C", 0.8375, 0.0017, 0.0149], ["C", 0.6659, 0.1655, 0.0131], ["C", 0.8315, 0.4979, 0.0138], ["C", 0.0011, 0.8339, 0.0144], ["C", 0.9987, 0.333, 0.0109], ["Si", 0.166, 0.6665, 0.056], ["Si", 0.3337, 0.9993, 0.0557], ["Si", 0.1669, 0.1671, 0.0566], ["Si", 0.3337, 0.4998, 0.0562], ["Si", 0.5007, 0.833, 0.0559], ["Si", 0.5005, 0.3342, 0.0555], ["Si", 0.6664, 0.6658, 0.0562], ["Si", 0.8342, 0.0006, 0.0564], ["Si", 0.6665, 0.1664, 0.0554], ["Si", 0.8327, 0.4992, 0.0557], ["Si", 0.0002, 0.8334, 0.0562], ["Si", 0.9992, 0.3331, 0.055], ["C", 0.1667, 0.5, 0.0699], ["C", 0.3333, 0.8333, 0.0699], ["C", 0.1667, 1.0, 0.0699], ["C", 0.3333, 0.3333, 0.0699], ["C", 0.5, 0.6667, 0.0699], ["C", 0.5, 0.1667, 0.0699], ["C", 0.6667, 0.5, 0.0699], ["C", 0.8333, 0.8333, 0.0699], ["C", 0.6667, 1.0, 0.0699], ["C", 0.8333, 0.3333, 0.0699], ["C", 0.0, 0.6667, 0.0699], ["C", 0.0, 0.1667, 0.0699], ["Si", 0.1667, 0.5, 0.112], ["Si", 0.3333, 0.8333, 0.112], ["Si", 0.1667, 1.0, 0.112], ["Si", 0.3333, 0.3333, 0.112], ["Si", 0.5, 0.6667, 0.112], ["Si", 0.5, 0.1667, 0.112], ["Si", 0.6667, 0.5, 0.112], ["Si", 0.8333, 0.8333, 0.112], ["Si", 0.6667, 1.0, 0.112], ["Si", 0.8333, 0.3333, 0.112], ["Si", 0.0, 0.6667, 0.112], ["Si", 0.0, 0.1667, 0.112], ["C", 0.1667, 0.6667, 0.1261], ["C", 0.3333, 0.0, 0.1261], ["C", 0.1667, 0.1667, 0.1261], ["C", 0.3333, 0.5, 0.1261], ["C", 0.5, 0.8333, 0.1261], ["C", 0.5, 0.3333, 0.1261], ["C", 0.6667, 0.6667, 0.1261], ["C", 0.8333, 0.0, 0.1261], ["C", 0.6667, 0.1667, 0.1261], ["C", 0.8333, 0.5, 0.1261], ["C", 0.0, 0.8333, 0.1261], ["C", 0.0, 0.3333, 0.1261], ["Si", 0.1667, 0.6667, 0.1681], ["Si", 0.3333, 0.0, 0.1681], ["Si", 0.1667, 0.1667, 0.1681], ["Si", 0.3333, 0.5, 0.1681], ["Si", 0.5, 0.8333, 0.1681], ["Si", 0.5, 0.3333, 0.1681], ["Si", 0.6667, 0.6667, 0.1681], ["Si", 0.8333, 0.0, 0.1681], ["Si", 0.6667, 0.1667, 0.1681], ["Si", 0.8333, 0.5, 0.1681], ["Si", 0.0, 0.8333, 0.1681], ["Si", 0.0, 0.3333, 0.1681], ["C", 1.0, 0.5, 0.1819], ["C", 0.1667, 0.8333, 0.1819], ["C", 0.0, 0.0, 0.1819], ["C", 0.1667, 0.3333, 0.1819], ["C", 0.3333, 0.6667, 0.1819], ["C", 0.3333, 0.1667, 0.1819], ["C", 0.5, 0.5, 0.1819], ["C", 0.6667, 0.8333, 0.1819], ["C", 0.5, 1.0, 0.1819], ["C", 0.6667, 0.3333, 0.1819], ["C", 0.8333, 0.6667, 0.1819], ["C", 0.8333, 0.1667, 0.1819], ["Si", 1.0, 0.5, 0.2241], ["Si", 0.1667, 0.8333, 0.2241], ["Si", 0.0, 0.0, 0.2241], ["Si", 0.1667, 0.3333, 0.2241], ["Si", 0.3333, 0.6667, 0.2241], ["Si", 0.3333, 0.1667, 0.2241], ["Si", 0.5, 0.5, 0.2241], ["Si", 0.6667, 0.8333, 0.2241], ["Si", 0.5, 1.0, 0.2241], ["Si", 0.6667, 0.3333, 0.2241], ["Si", 0.8333, 0.6667, 0.2241], ["Si", 0.8333, 0.1667, 0.2241], ["C", 0.1667, 0.6667, 0.2381], ["C", 0.3333, 0.0, 0.2381], ["C", 0.1667, 0.1667, 0.2381], ["C", 0.3333, 0.5, 0.2381], ["C", 0.5, 0.8333, 0.2381], ["C", 0.5, 0.3333, 0.2381], ["C", 0.6667, 0.6667, 0.2381], ["C", 0.8333, 0.0, 0.2381], ["C", 0.6667, 0.1667, 0.2381], ["C", 0.8333, 0.5, 0.2381], ["C", 0.0, 0.8333, 0.2381], ["C", 0.0, 0.3333, 0.2381], ["H", 0.1667, 0.6667, 0.2619], ["H", 0.3333, 0.0, 0.2619], ["H", 0.1667, 0.1667, 0.2619], ["H", 0.3333, 0.5, 0.2619], ["H", 0.5, 0.8333, 0.2619], ["H", 0.5, 0.3333, 0.2619], ["H", 0.6667, 0.6667, 0.2619], ["H", 0.8333, 0.0, 0.2619], ["H", 0.6667, 0.1667, 0.2619], ["H", 0.8333, 0.5, 0.2619], ["H", 0.0, 0.8333, 0.2619], ["H", 0.0, 0.3333, 0.2619], ["Ti", 0.707, 0.3596, 0.9226], ["Ti", 0.3152, 0.5947, 0.7359], ["O", 0.7056, 0.8417, 0.9652], ["Ti", 0.8025, 0.4471, 0.7222], ["O", 0.3026, 0.9566, 0.747], ["O", 0.9762, 0.5461, 0.8076], ["O", 0.5574, 0.431, 0.7863], ["O", 0.4458, 0.2624, 0.8418], ["O", 0.9279, 0.0219, 0.6934], ["O", 0.8015, 0.7439, 0.7024], ["O", 0.5875, 0.0884, 0.7591], ["O", 0.9822, 0.6031, 0.7071], ["O", 0.1672, 0.056, 0.8614], ["O", 0.2271, 0.5829, 0.699], ["O", 0.3437, 0.4483, 0.8448], ["O", 0.3264, 0.8522, 0.6943], ["Ta", 0.3954, 0.9045, 0.8388], ["O", 0.812, 0.1589, 0.646], ["O", 0.0561, 0.8319, 0.793], ["O", 0.2964, 0.5089, 0.9043], ["Ta", 0.0806, 0.9051, 0.8338], ["O", 0.1017, 0.3329, 0.807], ["O", 0.8866, 0.9052, 0.8294], ["O", 0.1123, 0.0856, 0.8047], ["Ti", 0.7627, 0.7216, 0.9246], ["O", 0.419, 0.7727, 0.8628], ["O", 0.1506, 0.8226, 0.9631], ["O", 0.1316, 0.5244, 0.8527], ["O", 0.0595, 0.6471, 0.9033], ["O", 0.8442, 0.7065, 0.646], ["Ti", 0.6552, 0.3103, 0.8513], ["O", 0.6392, 0.0077, 0.7005], ["Ti", 0.5251, 0.7395, 0.7902], ["O", 0.0042, 0.0035, 0.644], ["Ta", 0.1362, 0.5211, 0.8015], ["O", 0.992, 0.5305, 0.9627], ["O", 0.5749, 0.6684, 0.8234], ["O", 0.7876, 0.3081, 0.6989], ["O", 0.0233, 0.0196, 0.9648], ["O", 0.5871, 0.1043, 0.8393], ["Ta", 0.6667, 0.1589, 0.6711], ["O", 0.5099, 0.9786, 0.9626], ["O", 0.6524, 0.5009, 0.8491], ["O", 0.5776, 0.2631, 0.8918], ["O", 0.023, 0.9266, 0.7479], ["O", 0.5367, 0.9132, 0.8057], ["O", 0.3197, 0.1633, 0.9651], ["Ta", 0.2102, 0.0168, 0.7723], ["O", 0.7008, 0.809, 0.7729], ["O", 0.8486, 0.6429, 0.7524], ["O", 0.0179, 0.5403, 0.6475], ["O", 0.4392, 0.7845, 0.7444], ["O", 0.8605, 0.331, 0.9143], ["O", 0.6602, 0.3244, 0.962], ["Ti", 0.6477, 0.9564, 0.9434], ["O", 0.1901, 0.3354, 0.9634], ["O", 0.1698, 0.3222, 0.645], ["Ti", 0.6604, 0.1165, 0.7969], ["Ti", 0.3016, 0.4746, 0.6724], ["Ti", 0.0161, 0.6077, 0.8653], ["O", 0.3201, 0.6562, 0.9648], ["O", 0.3163, 0.1397, 0.6447], ["Ti", 0.4033, 0.5943, 0.9383], ["O", 0.504, 0.0176, 0.6456], ["O", 0.9341, 0.729, 0.8563], ["O", 0.1545, 0.5325, 0.76], ["O", 0.2991, 0.6344, 0.6474], ["O", 0.4824, 0.1223, 0.6974], ["O", 0.1762, 0.7899, 0.8451], ["O", 0.2222, 0.104, 0.697], ["O", 0.3175, 0.6825, 0.8092], ["O", 0.8286, 0.1148, 0.796], ["Ti", 0.3121, 0.5725, 0.8666], ["O", 0.758, 0.5442, 0.9169], ["Ti", 0.7517, 0.7193, 0.8472], ["O", 0.7139, 0.0263, 0.9047], ["O", 0.7032, 0.3133, 0.8084], ["Ti", 0.8637, 0.79, 0.777], ["Ta", 0.4812, 0.9713, 0.7249], ["O", 0.2048, 0.8369, 0.6436], ["Ti", 0.9641, 0.7769, 0.7183], ["O", 0.5463, 0.7573, 0.9243], ["Ta", 0.1443, 0.6841, 0.676], ["Ti", 0.9817, 0.1434, 0.8183], ["Ti", 0.3548, 0.1524, 0.8763], ["Ta", 0.8866, 0.1885, 0.8956], ["O", 0.3759, 0.9971, 0.8743], ["O", 0.3041, 0.9964, 0.8093], ["O", 0.9447, 0.8216, 0.9196], ["Ti", 0.7996, 0.4886, 0.7884], ["O", 0.6835, 0.8433, 0.6469], ["O", 0.4102, 0.5044, 0.716], ["O", 0.8397, 0.6726, 0.9648], ["O", 0.713, 0.7386, 0.8847], ["O", 0.9292, 0.1801, 0.8556], ["O", 0.1689, 0.3238, 0.697], ["Ta", 0.1729, 0.174, 0.9422], ["Ti", 0.8362, 0.8557, 0.6673], ["O", 0.0936, 0.8412, 0.6876], ["O", 0.7997, 0.1222, 0.9627], ["Ti", 0.0981, 0.1517, 0.6783], ["O", 0.6094, 0.4108, 0.7271], ["O", 0.8417, 0.4244, 0.862], ["Ti", 0.2996, 0.0174, 0.6759], ["O", 0.7965, 0.6502, 0.8054], ["O", 0.4576, 0.4948, 0.6485], ["O", 0.2978, 0.2088, 0.9099], ["O", 0.4976, 0.5212, 0.9623], ["O", 0.0258, 0.1687, 0.9148], ["Ta", 0.4591, 0.4074, 0.7484], ["O", 0.663, 0.3113, 0.6469], ["Ti", 0.4931, 0.4462, 0.8257], ["O", 0.4134, 0.5501, 0.7701], ["O", 0.8344, 0.3956, 0.7576], ["O", 0.311, 0.2205, 0.7574], ["Ti", 0.0051, 0.6855, 0.9409]]}, "definitions": "The barrier for holes is the channel's valence edge less the insulator's, and that for electrons is the insulator's conduction edge less the channel's. By our own rule, the glass's valence edge passes over one filled level for every 20 anions, which in oxides usually puts it 0.2 to 0.7 eV under the highest, and with nitrogen can put it further. Its conduction edge passes over up to as many empty levels that are spread over fewer than ten atoms.", "run_times": ["r²SCAN and HSE06 on the channel's crystal (8 atoms): 8 s on 16 vCPUs (Intel Xeon).", "melt, quench and vibrations of the glass with PET-MAD, 6 runs (104 atoms): 1,724 to 2,009 s each on 4 vCPUs (AMD EPYC).", "r²SCAN relaxation of the glass in the DFT code, 6 runs (104 atoms): 278 to 1,046 s each on 16 vCPUs (AMD EPYC, Intel Xeon).", "levels of the glass in the DFT code, once with HSE06 and twice with dielectric-dependent PBE0, 6 runs (104 atoms): 408 to 972 s each on 16 vCPUs (AMD EPYC, Intel Xeon).", "melt and quench of the insulator on the channel with PET-MAD, 10 runs (284 atoms): 1,342 to 14,908 s each on 16 vCPUs (AMD EPYC).", "r²SCAN relaxation of the stack in the DFT code, 10 runs (380 atoms): 251 to 681 s each on 16 vCPUs (AMD EPYC, Intel Xeon)."]}